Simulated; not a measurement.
{"formula": "AgZn5Al4", "space_group": "C2/m", "property": "Bader charges", "method": {"name": "r²SCAN, with Bader's analysis of the density", "program": "our DFT code", "known_error": "In our tests on over 100 crystals, our DFT code's and VASP's mean charges of an element differed by 0.01 e in the median, and by about 0.3 e at most, in perchlorates, where our DFT code's match a calculation with all the electrons."}, "notes": ["Sites are numbered by element in the order of the structure's list, and are given only where an element's atoms differ by 0.05 e or more.", "A Bader charge is not an oxidation state: in a salt it's usually smaller, and in an alloy it also counts how the atoms share the space.", "Our own script averages the atoms' charges, and gives any maximum of the density on a bond between two like atoms of a non-metal or metalloid to those atoms.", "Electrons between the atoms, as in an electride, count as an atom's unless the density has a maximum there."], "values": {"mean_charges_e": {"Ag": -0.89, "Zn": -0.32, "Al": 0.63}, "charges_of_unlike_sites_e": {"Zn1": -0.17, "Zn2": -0.48, "Zn3": -0.24, "Al1": 0.54, "Al2": 0.71}, "mean_basin_volumes_Å3": {"Ag": 20.4, "Zn": 16.2, "Al": 13.2}}, "structure": {"cell": {"a": 14.505, "b": 2.865, "c": 7.858, "beta": 109.44}, "sites": [["Ag", "2a", 0, 0, 0], ["Zn", "2c", 0, 0, 0.5], ["Zn", "4i", 0.2002, 0, 0.6011], ["Zn", "4i", 0.3998, 0, 0.2062], ["Al", "4i", 0.2016, 0, 0.1002], ["Al", "4i", 0.399, 0, 0.6938]], "relaxed_in": "r²SCAN", "starting_structure": "a calculated one from the Alexandria database"}, "ground_state": {"method": "r²SCAN", "program": "our DFT code", "energy_above_hull_meV_per_atom": 46, "magnetic_order": "none"}, "run_times": {"this_property": ["Our DFT code, r²SCAN single point with Bader charges (10 atoms, 648 k-points): 15 s on 16 vCPUs (AMD EPYC)."]}}